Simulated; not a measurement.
{"material": "amorphous Nb₂Si₂O₉ on Ge", "family": "amorphous insulators on silicon, germanium and other cubic channels", "design": {"channel": "Ge", "host": "Nb", "guest": "Si", "share": 0.5, "nitrogen": 0}, "what": "one periodic stack of amorphous Nb₂Si₂O₉ and Ge(001), with two interfaces", "formula": "Nb20Ge88O106Si20", "method": "A stack is periodic, with two abrupt interfaces on Ge(001), and has no native oxide, interlayer, hydrogen or fixed charge. The insulator has just enough extra anions to take the electrons of the faces' cut bonds. The insulator was melted and quenched between the faces by the learned potential PET-MAD, with every mass set to 25 u, under restraints that keep the channel whole, its back bonds free of anions, the anions apart and the film unpolarised. Then r²SCAN relaxed it for up to about eight steps at one k-point, with the channel's inner planes held, and lined up the two sides by the potentials at their atoms. The insulator's edges are medians over 6 cells of the glass alone, which PET-MAD quenched and r²SCAN relaxed. They are from PBE0 with 1/ε∞ of exact exchange, in one snapshot of PET-MAD's zero-point and 300 K vibrations. The channel's edges are HSE06's at r²SCAN's lattice, with the valence edge raised as spin–orbit coupling raises r²SCAN's. The code is our DFT code, but for the channel's lattice and spin–orbit shift and the glass's ε∞, which are VASP's.", "check_against_measurements": {"summary": "This method failed its check, against internal photoemission from one group on 12 channels and photoemission from seven groups on silicon. Between channels, a change in the insulator's conduction edge over the channel's valence edge was 0.68 eV off (root mean square), where 0.5 was allowed and predicting no change gives 0.70. A change of insulator was 0.69 eV off for electrons, against 0.64, and 0.87 for holes, against 0.92. Without silica, both were about twice as far off as predicting no change. Against internal photoemission, the conduction edges of insulators other than silica lay 0.5 eV too low on silicon, on average, and 0.5 eV too high on germanium. Barriers for holes were 0.7 eV too high on average, and Al₂O₃'s and HfO₂'s on silicon 0.9 to 2.3 eV too high. Nine of the alloy channels weren't compared, SiGe among them. The channel's gap, which the barrier for electrons subtracts, is unchecked, as are the density, the permittivity and the bonds.", "properties": {}}, "caveats": ["The potential feels no long-range field, and it sets where the ions near the interface end up, and so the interface's dipole. Melting eight pairs again in r²SCAN moved their mean barriers by up to 0.7 eV, and the standard errors leave that out.", "A stack has a gap if r²SCAN gives it over 0.3 eV at its one k-point. The others are averaged in, and the mean is unsound if they are the majority.", "By our own rule, a cell is partly crystallised if its cations' strongest Bragg peak is over half a perfect crystal's. Glassy ones have 0.15 to 0.4 of it, and some lie between.", "The hybrid's gaps of these glasses can miss those of real films by about 2 eV either way. Silica's is 9.9 eV against a measured 8.9 (Afanas'ev and Stesmans, 2000)."], "this_stack": {"electron_barrier_ev": 2.176, "hole_barrier_ev": 3.906, "r2scan_gap_at_one_k_point_ev": 0.85}, "mean_of_all_stacks": {"electron_barrier_ev": 1.44, "hole_barrier_ev": 4.638, "percent_with_a_gap": 80.0}, "partly_crystallised": false, "strongest_bragg_peak_of_the_cations": 0.21, "mean_atom_of_the_channel_faces": {"bonds_to_insulator_anions": 2.062, "bonds_to_insulator_cations": 0.0, "bonds_along_the_face": 0.0, "share_with_under_four_bonds": 0.0}, "largest_force_left_ev_angstrom": 0.087, "quench_ps": 13.8, "structure_from_learned_potential": {"lattice_angstrom": [[11.361, 0.0, 0.0], [0.0, 11.361, 0.0], [0.0, 0.0, 35.019]], "sites_fractional": [["Ge", 0.0064, 0.9854, 0.4045], ["Ge", 0.2193, 0.2607, 0.4092], ["Ge", 0.9723, 0.4836, 0.4025], ["Ge", 0.2773, 0.7719, 0.4066], ["Ge", 0.4845, 0.9806, 0.4105], ["Ge", 0.7799, 0.268, 0.4046], ["Ge", 0.5337, 0.5222, 0.4019], ["Ge", 0.7362, 0.746, 0.4053], ["Ge", 0.1168, 0.3814, 0.3628], ["Ge", 0.3668, 0.1274, 0.3725], ["Ge", 0.1349, 0.8706, 0.364], ["Ge", 0.3779, 0.6248, 0.3662], ["Ge", 0.6334, 0.3704, 0.3646], ["Ge", 0.8891, 0.1274, 0.3658], ["Ge", 0.6256, 0.8855, 0.3661], ["Ge", 0.8706, 0.631, 0.3646], ["Ge", 0.0025, 0.2505, 0.3231], ["Ge", 0.2535, 0.0049, 0.3258], ["Ge", 0.0024, 0.7498, 0.325], ["Ge", 0.2509, 0.5033, 0.3254], ["Ge", 0.4957, 0.2473, 0.3278], ["Ge", 0.7544, 0.0061, 0.3262], ["Ge", 0.5025, 0.7532, 0.3256], ["Ge", 0.7511, 0.5015, 0.324], ["Ge", 0.125, 0.125, 0.2839], ["Ge", 0.375, 0.375, 0.2839], ["Ge", 0.125, 0.625, 0.2839], ["Ge", 0.375, 0.875, 0.2839], ["Ge", 0.625, 0.125, 0.2839], ["Ge", 0.875, 0.375, 0.2839], ["Ge", 0.625, 0.625, 0.2839], ["Ge", 0.875, 0.875, 0.2839], ["Ge", 0.0, 0.0, 0.2433], ["Ge", 0.25, 0.25, 0.2433], ["Ge", 0.0, 0.5, 0.2433], ["Ge", 0.25, 0.75, 0.2433], ["Ge", 0.5, 0.0, 0.2433], ["Ge", 0.75, 0.25, 0.2433], ["Ge", 0.5, 0.5, 0.2433], ["Ge", 0.75, 0.75, 0.2433], ["Ge", 0.125, 0.375, 0.2028], ["Ge", 0.375, 0.125, 0.2028], ["Ge", 0.125, 0.875, 0.2028], ["Ge", 0.375, 0.625, 0.2028], ["Ge", 0.625, 0.375, 0.2028], ["Ge", 0.875, 0.125, 0.2028], ["Ge", 0.625, 0.875, 0.2028], ["Ge", 0.875, 0.625, 0.2028], ["Ge", 0.0, 0.25, 0.1622], ["Ge", 0.25, 0.0, 0.1622], ["Ge", 0.0, 0.75, 0.1622], ["Ge", 0.25, 0.5, 0.1622], ["Ge", 0.5, 0.25, 0.1622], ["Ge", 0.75, 0.0, 0.1622], ["Ge", 0.5, 0.75, 0.1622], ["Ge", 0.75, 0.5, 0.1622], ["Ge", 0.125, 0.125, 0.1217], ["Ge", 0.375, 0.375, 0.1217], ["Ge", 0.125, 0.625, 0.1217], ["Ge", 0.375, 0.875, 0.1217], ["Ge", 0.625, 0.125, 0.1217], ["Ge", 0.875, 0.375, 0.1217], ["Ge", 0.625, 0.625, 0.1217], ["Ge", 0.875, 0.875, 0.1217], ["Ge", 0.0068, 0.9945, 0.079], ["Ge", 0.2419, 0.2563, 0.0806], ["Ge", 0.0013, 0.5012, 0.0809], ["Ge", 0.2478, 0.7492, 0.0822], ["Ge", 0.497, 0.0037, 0.0827], ["Ge", 0.7532, 0.2496, 0.08], ["Ge", 0.5023, 0.4979, 0.0821], ["Ge", 0.7549, 0.7456, 0.0796], ["Ge", 0.0999, 0.3592, 0.039], ["Ge", 0.3678, 0.1266, 0.0426], ["Ge", 0.1425, 0.8783, 0.0381], ["Ge", 0.3611, 0.6077, 0.0452], ["Ge", 0.6393, 0.392, 0.0407], ["Ge", 0.8797, 0.1206, 0.0393], ["Ge", 0.6173, 0.8702, 0.0448], ["Ge", 0.8893, 0.6298, 0.0369], ["Ge", 0.9514, 0.2417, 0.9853], ["Ge", 0.3015, 0.9712, 0.9967], ["Ge", 0.0444, 0.7315, 0.9967], ["Ge", 0.2228, 0.5013, 0.0017], ["Ge", 0.5141, 0.2498, 0.0084], ["Ge", 0.7246, 0.0067, 0.0038], ["Ge", 0.476, 0.7473, 0.0114], ["Ge", 0.784, 0.4879, 0.9953], ["O", 0.6295, 0.1413, 0.9965], ["O", 0.1874, 0.5247, 0.6521], ["O", 0.2957, 0.5108, 0.8047], ["O", 0.6127, 0.6523, 0.405], ["O", 0.3426, 0.5097, 0.5008], ["O", 0.8616, 0.9238, 0.4996], ["Nb", 0.9191, 0.7168, 0.7703], ["Nb", 0.4075, 0.0498, 0.6122], ["Si", 0.6114, 0.983, 0.8128], ["O", 0.5212, 0.4923, 0.9273], ["O", 0.2669, 0.1845, 0.5832], ["O", 0.8819, 0.363, 0.8276], ["O", 0.7642, 0.7531, 0.4552], ["Si", 0.575, 0.292, 0.6198], ["O", 0.0774, 0.145, 0.9062], ["O", 0.1249, 0.3758, 0.9035], ["O", 0.6424, 0.161, 0.5117], ["Nb", 0.5794, 0.0968, 0.9403], ["O", 0.9416, 0.9611, 0.9043], ["Nb", 0.3253, 0.037, 0.9134], ["O", 0.5547, 0.6625, 0.9782], ["O", 0.9821, 0.5509, 0.8859], ["Nb", 0.486, 0.782, 0.875], ["O", 0.5141, 0.2516, 0.4557], ["O", 0.6839, 0.1755, 0.9073], ["Si", 0.4001, 0.1412, 0.7813], ["O", 0.0538, 0.9938, 0.7375], ["O", 0.4793, 0.0849, 0.8961], ["O", 0.096, 0.341, 0.7665], ["O", 0.9971, 0.5317, 0.5921], ["O", 0.4613, 0.212, 0.6214], ["O", 0.2851, 0.8619, 0.8269], ["O", 0.1318, 0.6738, 0.8076], ["O", 0.0996, 0.7992, 0.8824], ["O", 0.3652, 0.83, 0.9886], ["O", 0.6564, 0.5188, 0.693], ["Nb", 0.1331, 0.8787, 0.7069], ["O", 0.3354, 0.0694, 0.6646], ["Nb", 0.2642, 0.2375, 0.5369], ["O", 0.3023, 0.4426, 0.96], ["O", 0.4112, 0.2958, 0.5217], ["O", 0.9075, 0.8813, 0.7819], ["Si", 0.0936, 0.6531, 0.4664], ["O", 0.2095, 0.7117, 0.4472], ["Nb", 0.7319, 0.4348, 0.8303], ["O", 0.0371, 0.7639, 0.7305], ["O", 0.5167, 0.0659, 0.5661], ["O", 0.5291, 0.4899, 0.4518], ["O", 0.2519, 0.7355, 0.6905], ["O", 0.7326, 0.1855, 0.4442], ["O", 0.0062, 0.8801, 0.5571], ["Nb", 0.6262, 0.8659, 0.7262], ["O", 0.3058, 0.3612, 0.4373], ["O", 0.8757, 0.1609, 0.8717], ["O", 0.892, 0.8955, 0.4227], ["O", 0.5665, 0.4872, 0.8365], ["O", 0.505, 0.4902, 0.7648], ["Si", 0.1462, 0.2528, 0.9248], ["O", 0.5025, 0.2654, 0.9552], ["O", 0.092, 0.4416, 0.8309], ["Nb", 0.4225, 0.3846, 0.4734], ["Nb", 0.631, 0.5695, 0.7432], ["O", 0.9371, 0.1255, 0.7862], ["O", 0.3973, 0.1414, 0.7356], ["Nb", 0.4035, 0.3761, 0.9239], ["O", 0.9994, 0.7978, 0.9538], ["O", 0.7675, 0.0522, 0.5613], ["Nb", 0.0087, 0.2653, 0.8078], ["O", 0.1354, 0.6136, 0.9803], ["O", 0.9927, 0.75, 0.4727], ["Si", 0.8804, 0.6319, 0.8672], ["Si", 0.8797, 0.8328, 0.4655], ["O", 0.4398, 0.5133, 0.6779], ["Si", 0.9929, 0.9956, 0.7794], ["Nb", 0.9205, 0.0167, 0.5433], ["Si", 0.9825, 0.8264, 0.909], ["O", 0.0868, 0.97, 0.8136], ["O", 0.5588, 0.027, 0.4526], ["O", 0.3799, 0.874, 0.4265], ["Nb", 0.2881, 0.5801, 0.689], ["O", 0.2325, 0.5202, 0.7339], ["O", 0.7011, 0.0484, 0.8414], ["Si", 0.5644, 0.4503, 0.664], ["O", 0.1764, 0.3791, 0.5312], ["Nb", 0.1262, 0.597, 0.605], ["Si", 0.2221, 0.9905, 0.8246], ["Si", 0.3774, 0.0313, 0.7059], ["Si", 0.6118, 0.1535, 0.4672], ["O", 0.563, 0.8709, 0.8381], ["Si", 0.7341, 0.1669, 0.864], ["O", 0.6708, 0.9331, 0.7748], ["O", 0.6601, 0.2407, 0.5862], ["O", 0.2875, 0.22, 0.9236], ["O", 0.5055, 0.0687, 0.8012], ["O", 0.1052, 0.7576, 0.6103], ["O", 0.8726, 0.7489, 0.893], ["O", 0.0867, 0.0037, 0.4481], ["O", 0.0102, 0.0681, 0.5889], ["O", 0.2198, 0.995, 0.9537], ["O", 0.2065, 0.5792, 0.8795], ["O", 0.7638, 0.5498, 0.8683], ["O", 0.6846, 0.9731, 0.9544], ["O", 0.2537, 0.9595, 0.5936], ["O", 0.9939, 0.1241, 0.507], ["O", 0.2423, 0.0345, 0.8684], ["Nb", 0.4284, 0.429, 0.8148], ["O", 0.388, 0.6774, 0.8532], ["O", 0.7724, 0.6904, 0.7505], ["O", 0.9937, 0.5607, 0.7615], ["O", 0.5954, 0.7007, 0.9063], ["O", 0.7379, 0.8741, 0.6938], ["O", 0.8917, 0.1449, 0.9492], ["O", 0.8747, 0.3747, 0.9768], ["O", 0.4342, 0.0347, 0.9634], ["O", 0.385, 0.3835, 0.872], ["O", 0.2779, 0.9424, 0.7242], ["O", 0.1142, 0.2091, 0.8372], ["O", 0.0857, 0.9286, 0.659], ["Si", 0.1022, 0.4838, 0.8751], ["O", 0.8958, 0.6684, 0.8228], ["O", 0.7332, 0.5509, 0.9515], ["Nb", 0.2098, 0.7218, 0.8491], ["O", 0.248, 0.5651, 0.5689], ["O", 0.5507, 0.7122, 0.735], ["Si", 0.0985, 0.1189, 0.4752], ["O", 0.1288, 0.6011, 0.5076], ["O", 0.4944, 0.9381, 0.6287], ["O", 0.0993, 0.2627, 0.9686], ["O", 0.5022, 0.9604, 0.7091], ["O", 0.3856, 0.8706, 0.9041], ["O", 0.1088, 0.2281, 0.4446], ["Si", 0.6411, 0.1264, 0.5572], ["Nb", 0.1001, 0.9304, 0.6024], ["O", 0.0478, 0.5424, 0.4415], ["O", 0.7319, 0.4839, 0.7798], ["O", 0.5586, 0.4404, 0.617], ["O", 0.6076, 0.3119, 0.6667], ["Nb", 0.133, 0.4972, 0.7785], ["O", 0.2797, 0.0821, 0.7956], ["O", 0.4127, 0.2755, 0.7967], ["Si", 0.225, 0.515, 0.5264], ["Si", 0.6048, 0.6023, 0.9402], ["Si", 0.9437, 0.1015, 0.9083], ["O", 0.6773, 0.278, 0.8421], ["O", 0.8722, 0.3811, 0.4233], ["O", 0.2191, 0.1192, 0.5005]]}, "structure_after_r2scan": {"lattice_angstrom": [[11.361, 0.0, 0.0], [0.0, 11.361, 0.0], [0.0, 0.0, 35.019]], "sites_fractional": [["Ge", 0.0045, 0.9786, 0.4019], ["Ge", 0.218, 0.2572, 0.4074], ["Ge", 0.9719, 0.4783, 0.3997], ["Ge", 0.275, 0.768, 0.4066], ["Ge", 0.4804, 0.9792, 0.4083], ["Ge", 0.7798, 0.2649, 0.4046], ["Ge", 0.5277, 0.5186, 0.4009], ["Ge", 0.7301, 0.7393, 0.4023], ["Ge", 0.1164, 0.3772, 0.3612], ["Ge", 0.3637, 0.1254, 0.3717], ["Ge", 0.1349, 0.866, 0.3628], ["Ge", 0.3734, 0.6217, 0.366], ["Ge", 0.631, 0.3666, 0.3654], ["Ge", 0.8875, 0.1248, 0.3658], ["Ge", 0.623, 0.8839, 0.3651], ["Ge", 0.8687, 0.6272, 0.3639], ["Ge", 0.0004, 0.2471, 0.3223], ["Ge", 0.2519, 0.0027, 0.3248], ["Ge", 1.0, 0.7468, 0.3241], ["Ge", 0.2493, 0.5018, 0.3242], ["Ge", 0.4944, 0.246, 0.327], ["Ge", 0.7528, 0.0044, 0.3253], ["Ge", 0.4999, 0.7506, 0.3252], ["Ge", 0.7482, 0.498, 0.3237], ["Ge", 0.125, 0.125, 0.2839], ["Ge", 0.375, 0.375, 0.2839], ["Ge", 0.125, 0.625, 0.2839], ["Ge", 0.375, 0.875, 0.2839], ["Ge", 0.625, 0.125, 0.2839], ["Ge", 0.875, 0.375, 0.2839], ["Ge", 0.625, 0.625, 0.2839], ["Ge", 0.875, 0.875, 0.2839], ["Ge", 0.0, 0.0, 0.2433], ["Ge", 0.25, 0.25, 0.2433], ["Ge", 0.0, 0.5, 0.2433], ["Ge", 0.25, 0.75, 0.2433], ["Ge", 0.5, 0.0, 0.2433], ["Ge", 0.75, 0.25, 0.2433], ["Ge", 0.5, 0.5, 0.2433], ["Ge", 0.75, 0.75, 0.2433], ["Ge", 0.125, 0.375, 0.2028], ["Ge", 0.375, 0.125, 0.2028], ["Ge", 0.125, 0.875, 0.2028], ["Ge", 0.375, 0.625, 0.2028], ["Ge", 0.625, 0.375, 0.2028], ["Ge", 0.875, 0.125, 0.2028], ["Ge", 0.625, 0.875, 0.2028], ["Ge", 0.875, 0.625, 0.2028], ["Ge", 0.0, 0.25, 0.1622], ["Ge", 0.25, 0.0, 0.1622], ["Ge", 0.0, 0.75, 0.1622], ["Ge", 0.25, 0.5, 0.1622], ["Ge", 0.5, 0.25, 0.1622], ["Ge", 0.75, 0.0, 0.1622], ["Ge", 0.5, 0.75, 0.1622], ["Ge", 0.75, 0.5, 0.1622], ["Ge", 0.125, 0.125, 0.1217], ["Ge", 0.375, 0.375, 0.1217], ["Ge", 0.125, 0.625, 0.1217], ["Ge", 0.375, 0.875, 0.1217], ["Ge", 0.625, 0.125, 0.1217], ["Ge", 0.875, 0.375, 0.1217], ["Ge", 0.625, 0.625, 0.1217], ["Ge", 0.875, 0.875, 0.1217], ["Ge", 0.0026, 0.9979, 0.0795], ["Ge", 0.2438, 0.2547, 0.0799], ["Ge", 0.0033, 0.5004, 0.0806], ["Ge", 0.2477, 0.7485, 0.0822], ["Ge", 0.498, 0.0031, 0.0818], ["Ge", 0.7522, 0.2499, 0.0799], ["Ge", 0.5003, 0.5006, 0.0824], ["Ge", 0.7529, 0.7477, 0.0794], ["Ge", 0.1009, 0.3578, 0.0381], ["Ge", 0.3685, 0.1238, 0.0401], ["Ge", 0.1289, 0.8715, 0.0392], ["Ge", 0.3626, 0.6104, 0.0439], ["Ge", 0.6355, 0.3928, 0.0408], ["Ge", 0.8793, 0.1235, 0.0376], ["Ge", 0.6161, 0.8701, 0.0424], ["Ge", 0.8849, 0.6264, 0.037], ["Ge", 0.9518, 0.2451, 0.9845], ["Ge", 0.2796, 0.9671, 0.0001], ["Ge", 0.0382, 0.7243, 0.9963], ["Ge", 0.2248, 0.5008, 0.0015], ["Ge", 0.5171, 0.2488, 0.0085], ["Ge", 0.7234, 0.0103, 0.0032], ["Ge", 0.4711, 0.7524, 0.0091], ["Ge", 0.7796, 0.4863, 0.9956], ["O", 0.6386, 0.1513, 0.9951], ["O", 0.1734, 0.5089, 0.6525], ["O", 0.3189, 0.5047, 0.8024], ["O", 0.6027, 0.6516, 0.402], ["O", 0.3359, 0.4968, 0.5034], ["O", 0.8636, 0.9148, 0.4947], ["Nb", 0.9299, 0.7168, 0.7648], ["Nb", 0.407, 0.0088, 0.6084], ["Si", 0.6321, 0.9718, 0.8066], ["O", 0.5224, 0.4952, 0.9237], ["O", 0.2732, 0.1517, 0.5791], ["O", 0.9017, 0.3588, 0.8225], ["O", 0.7609, 0.7443, 0.4519], ["Si", 0.5699, 0.2571, 0.6193], ["O", 0.0852, 0.1431, 0.9049], ["O", 0.1214, 0.3743, 0.9023], ["O", 0.6399, 0.1446, 0.5111], ["Nb", 0.5877, 0.1074, 0.9389], ["O", 0.949, 0.9591, 0.9045], ["Nb", 0.338, 0.0433, 0.914], ["O", 0.5349, 0.6721, 0.9717], ["O", 0.9927, 0.555, 0.8801], ["Nb", 0.4996, 0.7861, 0.8725], ["O", 0.5202, 0.2544, 0.4561], ["O", 0.6915, 0.1605, 0.9003], ["Si", 0.4186, 0.1278, 0.7765], ["O", 0.0856, 0.9887, 0.734], ["O", 0.477, 0.1174, 0.8955], ["O", 0.1201, 0.3438, 0.7642], ["O", 0.9799, 0.5031, 0.593], ["O", 0.4639, 0.1673, 0.6222], ["O", 0.3035, 0.8543, 0.8292], ["O", 0.152, 0.6664, 0.8094], ["O", 0.1081, 0.7955, 0.8835], ["O", 0.3587, 0.8374, 0.9883], ["O", 0.6548, 0.499, 0.6855], ["Nb", 0.1539, 0.8687, 0.7024], ["O", 0.3375, 0.0239, 0.6623], ["Nb", 0.2644, 0.2204, 0.5349], ["O", 0.3071, 0.4453, 0.9589], ["O", 0.4087, 0.2828, 0.5209], ["O", 0.929, 0.8818, 0.7756], ["Si", 0.0953, 0.6423, 0.4641], ["O", 0.2123, 0.7092, 0.4484], ["Nb", 0.7508, 0.4266, 0.8238], ["O", 0.0544, 0.7586, 0.7257], ["O", 0.5197, 0.0336, 0.5639], ["O", 0.5168, 0.4934, 0.451], ["O", 0.2624, 0.7259, 0.6789], ["O", 0.7349, 0.1811, 0.4442], ["O", 0.0062, 0.863, 0.5517], ["Nb", 0.6499, 0.8468, 0.7208], ["O", 0.3034, 0.3522, 0.4377], ["O", 0.8891, 0.1553, 0.8685], ["O", 0.8916, 0.8842, 0.4187], ["O", 0.581, 0.473, 0.8301], ["O", 0.5195, 0.4756, 0.7585], ["Si", 0.1481, 0.2532, 0.9242], ["O", 0.5076, 0.274, 0.9552], ["O", 0.1115, 0.4365, 0.8292], ["Nb", 0.4195, 0.3809, 0.4735], ["Nb", 0.6389, 0.552, 0.7365], ["O", 0.9673, 0.1233, 0.7814], ["O", 0.4065, 0.1174, 0.7309], ["Nb", 0.4067, 0.3771, 0.9229], ["O", 0.9974, 0.7913, 0.9529], ["O", 0.7685, 0.0277, 0.5583], ["Nb", 0.0335, 0.2631, 0.8042], ["O", 0.1373, 0.6135, 0.9803], ["O", 0.9894, 0.7349, 0.4683], ["Si", 0.8892, 0.6341, 0.8616], ["Si", 0.8788, 0.8208, 0.4612], ["O", 0.4346, 0.4904, 0.6723], ["Si", 0.0207, 0.9917, 0.7751], ["Nb", 0.9227, 0.0007, 0.5394], ["Si", 0.9865, 0.8231, 0.908], ["O", 0.1082, 0.9622, 0.8108], ["O", 0.5556, 0.0273, 0.4497], ["O", 0.3783, 0.8716, 0.4246], ["Nb", 0.2898, 0.5701, 0.6834], ["O", 0.246, 0.5354, 0.7326], ["O", 0.7236, 0.0375, 0.8346], ["Si", 0.5587, 0.425, 0.6597], ["O", 0.1722, 0.3613, 0.5326], ["Nb", 0.1033, 0.5779, 0.606], ["Si", 0.2411, 0.9831, 0.8249], ["Si", 0.3935, 0.0006, 0.7034], ["Si", 0.6121, 0.1495, 0.4663], ["O", 0.5763, 0.8651, 0.8327], ["Si", 0.749, 0.1564, 0.8582], ["O", 0.6912, 0.9164, 0.7694], ["O", 0.6589, 0.2092, 0.5863], ["O", 0.2897, 0.226, 0.9239], ["O", 0.5325, 0.0632, 0.7938], ["O", 0.0712, 0.7379, 0.61], ["O", 0.8792, 0.7478, 0.8891], ["O", 0.0858, 0.9924, 0.4453], ["O", 0.0113, 0.0479, 0.5858], ["O", 0.2273, 0.0058, 0.9541], ["O", 0.2192, 0.5715, 0.8803], ["O", 0.7765, 0.5462, 0.8611], ["O", 0.6928, 0.9816, 0.9535], ["O", 0.2507, 0.9237, 0.5897], ["O", 0.9992, 0.1121, 0.5047], ["O", 0.2543, 0.0303, 0.8686], ["Nb", 0.4396, 0.41, 0.8151], ["O", 0.3985, 0.6735, 0.8571], ["O", 0.786, 0.6883, 0.7437], ["O", 0.012, 0.5632, 0.7608], ["O", 0.6096, 0.7013, 0.9027], ["O", 0.758, 0.8598, 0.6873], ["O", 0.8964, 0.1497, 0.9468], ["O", 0.869, 0.3755, 0.9753], ["O", 0.4524, 0.0358, 0.9598], ["O", 0.3949, 0.3739, 0.8694], ["O", 0.3024, 0.9083, 0.7247], ["O", 0.1362, 0.2052, 0.8343], ["O", 0.0957, 0.9189, 0.6557], ["Si", 0.1111, 0.4815, 0.873], ["O", 0.906, 0.6767, 0.8178], ["O", 0.7277, 0.5568, 0.9531], ["Nb", 0.2226, 0.7177, 0.8519], ["O", 0.2253, 0.5553, 0.5693], ["O", 0.5651, 0.6971, 0.7277], ["Si", 0.1004, 0.1086, 0.4717], ["O", 0.1202, 0.5812, 0.5048], ["O", 0.4883, 0.8911, 0.623], ["O", 0.0996, 0.2648, 0.9674], ["O", 0.5242, 0.9416, 0.7043], ["O", 0.4112, 0.8823, 0.9029], ["O", 0.1038, 0.2165, 0.4403], ["Si", 0.6415, 0.1001, 0.5555], ["Nb", 0.0956, 0.9073, 0.5994], ["O", 0.062, 0.5355, 0.4357], ["O", 0.7488, 0.4771, 0.7737], ["O", 0.5481, 0.4032, 0.6132], ["O", 0.6002, 0.287, 0.6656], ["Nb", 0.1534, 0.5012, 0.7775], ["O", 0.3049, 0.068, 0.7954], ["O", 0.4255, 0.2643, 0.7904], ["Si", 0.2136, 0.4992, 0.527], ["Si", 0.6029, 0.6069, 0.9379], ["Si", 0.951, 0.1002, 0.9069], ["O", 0.6974, 0.2685, 0.8353], ["O", 0.8707, 0.3804, 0.4223], ["O", 0.2244, 0.1115, 0.4948]]}, "definitions": "The barrier for holes is the channel's valence edge less the insulator's, and that for electrons is the insulator's conduction edge less the channel's. By our own rule, the glass's valence edge passes over one filled level for every 20 anions, which in oxides usually puts it 0.2 to 0.7 eV under the highest, and with nitrogen can put it further. Its conduction edge passes over up to as many empty levels that are spread over fewer than ten atoms.", "run_times": ["r²SCAN and HSE06 on the channel's crystal in our DFT code (8 atoms): 44 s on 16 vCPUs (Intel Xeon).", "melt, quench and vibrations of the glass with PET-MAD, 6 runs (104 atoms): 958 to 1,610 s each on 4 vCPUs (AMD EPYC, Intel Xeon).", "r²SCAN relaxation of the glass in our DFT code, 6 runs (104 atoms): 196 to 941 s each on 16 vCPUs (AMD EPYC, Intel Xeon).", "levels of the glass in our DFT code, once with HSE06 and twice with dielectric-dependent PBE0, 6 runs (104 atoms): 243 to 630 s each on 16 vCPUs (AMD EPYC, Intel Xeon).", "melt and quench of the insulator on the channel with PET-MAD, 10 runs (234 atoms): 510 to 1,268 s each on 16 vCPUs (AMD EPYC, Intel Xeon).", "r²SCAN relaxation of the stack in our DFT code, 10 runs (234 atoms): 346 to 1,072 s each on 16 vCPUs (AMD EPYC, Intel Xeon)."]}